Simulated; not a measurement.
{"material": "amorphous Si₇₂B₂₈ oxide", "family": "silicate glasses and oxynitrides", "design": {"base": "Si", "second": "B", "second_percent": 28, "third": null, "third_percent": 0, "fourth": null, "fourth_percent": 0, "nitrogen": 0}, "nominal_atomic_percent": {"B": 9.79, "O": 65.03, "Si": 25.17}, "method": "One cell of this glass, which learned potentials quenched from the melt and DFT then relaxed. One cell's values scatter about the glass's. Springs kept the hot anions from pairing. So fast a quench leaves more disorder than a real glass has, and the composition may really crystallise or unmix. VASP then calculated the cells in r²SCAN+rVV10 at one k-point, without spin. A cell counts as relaxed if no force is over 0.15 eV/Å. A learned potential proposes how the ions follow a strain or a field, and directions in which it slides are pinned. That can leave one cell's modulus a fifth too high. The moduli are Voigt's averages, an upper bound. Neighbours are counted within 1.32 times the cation's usual distance to its three nearest anions, and their means are over the cations. The mean bond length averages each kind of bond's median. The formation energy is from the elements' crystals and molecules, whose runs had their own cutoff and k-meshes, with no correction. The electrons' responses are plain r²SCAN's. The spectrum is of independent electrons on a finer mesh, with the empty bands raised by HSE06's shift. Tauc's line is fitted where α is 30,000 to 200,000 per cm, and no gap is given where it ends well below the cells' lowest transitions. The index is at 633 nm, from ε∞ in a finite field, with that spectrum's dispersion.", "check_against_measurements": {"summary": "Against measurements on dense films and bulk glasses of oxides and oxynitrides, this method's mean error, and its root-mean-square error in a change, were: density 1% low and 5% (45 cases); Young's modulus 18% low and 21% (29 cases); index 1% high and 3% (34 cases); dielectric constant κ 3% low and 37% (76 cases); Tauc gap 13% low and 23% (31 cases, and 1 with no value). Over amorphous materials of all sorts, they were 1% high and 2% for 50 bond lengths, and 1% high and 13% for 53 coordination numbers. No formation energy or thermal conductivity was compared.", "properties": {"density": {"bar": "met", "least_change_taken_as_resolved": "12%"}, "Young's modulus": {"bar": "missed, with an error in a change of 21% (23% among films), against a bar of 11% and 64% for predicting no change", "least_change_taken_as_resolved": "26%"}, "refractive index": {"bar": "missed, with an error in a change of 4.1% among films, against a bar of 3.5% and 19% for predicting no change", "least_change_taken_as_resolved": "7%"}, "dielectric constant κ": {"bar": "missed, with an error in a change of 37% (45% among films), against a bar of 15% and 90% for predicting no change", "least_change_taken_as_resolved": "45%"}, "Tauc gap": {"bar": "missed, with an error in a change of 23%, against a bar of 9% and 39% for predicting no change", "least_change_taken_as_resolved": "26%"}, "mean bond length": {"bar": "missed, with an error in a change of 2.7% among films, against a bar of 2% and 22% for predicting no change", "least_change_taken_as_resolved": "4%"}, "mean coordination number": {"bar": "missed, with an error in a change of 13% (15% among films), against a bar of 10% and 69% for predicting no change", "least_change_taken_as_resolved": "17%"}}}, "atoms_in_the_cell": {"B": 10, "O": 65, "Si": 25}, "density_g_per_cm3": 2.114, "youngs_modulus_gpa": 55.091, "mean_coordination": 3.714, "mean_bond_length_angstrom": 1.562, "formation_energy_ev_per_atom": -2.863, "static_dielectric_constant": 3.635, "refractive_index": 1.458, "tauc_gap_ev": 8.144, "bulk_modulus_gpa": 32.654, "shear_modulus_gpa": 22.6, "electronic_dielectric_constant": 2.104, "hse06_gap_between_levels_at_gamma_ev": 7.508, "failures": [], "structure_from_the_learned_potential": {"cubic_cell_side_angstrom": 11.344, "positions_angstrom": {"B": [[0.292, 0.135, 4.101], [1.396, 5.49, 1.662], [3.448, 9.874, 0.775], [10.379, 10.511, 10.418], [6.426, 7.096, 8.383], [3.574, 10.313, 9.823], [4.93, 5.735, 1.373], [1.88, 7.863, 0.843], [10.397, 9.564, 4.759], [10.7, 8.506, 0.577]], "O": [[9.619, 6.596, 6.875], [9.562, 1.857, 1.423], [4.838, 2.193, 5.527], [7.976, 2.268, 8.494], [7.866, 11.16, 1.179], [5.252, 6.8, 2.167], [0.722, 8.525, 0.563], [1.569, 3.035, 6.241], [2.016, 6.503, 0.984], [6.861, 6.078, 9.177], [0.173, 10.108, 4.185], [10.281, 8.213, 4.872], [4.01, 9.491, 8.828], [9.393, 10.402, 5.188], [3.395, 2.095, 1.377], [3.533, 3.827, 10.846], [2.672, 7.402, 7.84], [3.402, 1.039, 3.693], [4.301, 4.629, 1.914], [6.766, 8.367, 8.705], [11.32, 10.415, 9.44], [9.149, 1.5, 4.033], [5.803, 4.05, 7.103], [7.657, 1.941, 11.038], [0.777, 6.712, 6.05], [0.909, 0.955, 7.821], [10.025, 9.423, 11.173], [7.337, 11.005, 3.736], [7.783, 0.917, 6.143], [3.545, 5.106, 6.418], [6.075, 9.407, 2.007], [4.091, 8.921, 6.301], [9.154, 8.899, 7.916], [6.834, 9.418, 6.368], [3.534, 2.951, 7.811], [1.753, 9.806, 7.526], [5.066, 10.881, 5.069], [8.467, 4.318, 10.132], [5.237, 5.721, 0.033], [1.773, 4.191, 1.458], [0.431, 5.767, 2.567], [10.221, 5.542, 4.617], [0.154, 7.431, 8.463], [5.677, 8.324, 4.305], [5.682, 6.763, 7.265], [1.496, 5.036, 7.97], [9.719, 0.337, 10.638], [9.202, 5.335, 2.236], [10.74, 3.386, 3.181], [4.318, 5.347, 8.907], [7.879, 6.45, 0.307], [5.712, 1.378, 7.786], [0.502, 0.894, 5.207], [9.996, 7.667, 1.38], [9.335, 6.777, 9.557], [2.478, 11.127, 9.666], [0.046, 0.766, 2.916], [3.161, 10.75, 1.766], [5.977, 3.532, 9.925], [5.497, 0.633, 2.082], [7.573, 10.934, 8.388], [7.707, 7.48, 2.735], [2.899, 0.639, 6.197], [3.039, 8.571, 0.837], [4.189, 10.28, 11.036]], "Si": [[8.704, 0.955, 0.399], [10.569, 6.78, 5.56], [6.689, 10.892, 2.25], [1.253, 10.925, 8.608], [4.091, 0.813, 5.118], [4.859, 5.36, 7.374], [3.885, 0.8, 2.177], [2.486, 4.043, 7.131], [10.49, 4.967, 3.143], [4.978, 2.639, 7.083], [4.808, 4.612, 10.247], [10.217, 1.9, 2.883], [3.258, 3.665, 1.081], [6.158, 7.981, 2.795], [1.476, 1.407, 6.369], [8.688, 6.763, 1.668], [7.304, 1.031, 7.686], [8.139, 5.9, 10.165], [3.132, 8.928, 7.581], [1.282, 6.623, 7.597], [9.889, 7.466, 8.221], [7.516, 3.028, 9.867], [5.439, 9.361, 5.521], [7.602, 9.424, 7.804], [8.402, 0.283, 4.785]]}}, "structure_relaxed_by_dft": {"cubic_cell_side_angstrom": 11.327, "positions_angstrom": {"B": [[0.311, 0.127, 4.081], [1.396, 5.469, 1.664], [3.461, 9.857, 0.771], [10.354, 10.489, 10.392], [6.409, 7.098, 8.378], [3.569, 10.315, 9.803], [4.914, 5.722, 1.37], [1.887, 7.839, 0.836], [10.392, 9.54, 4.751], [10.679, 8.487, 0.584]], "O": [[9.606, 6.586, 6.881], [9.551, 1.862, 1.411], [4.836, 2.201, 5.515], [7.968, 2.281, 8.474], [7.86, 11.144, 1.178], [5.233, 6.787, 2.168], [0.718, 8.488, 0.566], [1.571, 3.035, 6.224], [2.032, 6.481, 0.996], [6.847, 6.076, 9.168], [0.182, 10.082, 4.17], [10.264, 8.192, 4.867], [4.004, 9.494, 8.803], [9.392, 10.381, 5.191], [3.395, 2.075, 1.363], [3.514, 3.821, 10.817], [2.677, 7.394, 7.821], [3.387, 1.044, 3.694], [4.287, 4.608, 1.902], [6.749, 8.37, 8.709], [11.282, 10.383, 9.403], [9.14, 1.476, 4.013], [5.798, 4.057, 7.092], [7.635, 1.936, 11.017], [0.775, 6.693, 6.048], [0.892, 0.96, 7.805], [10.005, 9.403, 11.156], [7.334, 10.956, 3.733], [7.772, 0.914, 6.13], [3.535, 5.106, 6.396], [6.066, 9.383, 1.989], [4.08, 8.917, 6.278], [9.141, 8.892, 7.912], [6.823, 9.409, 6.367], [3.533, 2.955, 7.803], [1.742, 9.794, 7.503], [5.07, 10.878, 5.061], [8.454, 4.317, 10.13], [5.215, 5.72, 0.027], [1.759, 4.165, 1.455], [0.429, 5.752, 2.57], [10.192, 5.529, 4.617], [0.163, 7.425, 8.462], [5.667, 8.319, 4.296], [5.675, 6.769, 7.249], [1.5, 5.03, 7.972], [9.703, 0.338, 10.615], [9.188, 5.316, 2.229], [10.726, 3.374, 3.189], [4.306, 5.352, 8.884], [7.855, 6.45, 0.316], [5.705, 1.38, 7.774], [0.518, 0.885, 5.187], [9.97, 7.66, 1.396], [9.324, 6.772, 9.555], [2.453, 11.106, 9.652], [0.061, 0.761, 2.893], [3.174, 10.714, 1.782], [5.962, 3.533, 9.902], [5.494, 0.63, 2.1], [7.567, 10.928, 8.386], [7.69, 7.456, 2.751], [2.904, 0.645, 6.206], [3.039, 8.559, 0.809], [4.191, 10.294, 11.016]], "Si": [[8.691, 0.957, 0.393], [10.546, 6.765, 5.56], [6.684, 10.866, 2.246], [1.233, 10.909, 8.589], [4.086, 0.82, 5.115], [4.851, 5.367, 7.352], [3.881, 0.792, 2.183], [2.484, 4.043, 7.119], [10.472, 4.953, 3.145], [4.977, 2.645, 7.072], [4.79, 4.611, 10.224], [10.21, 1.892, 2.871], [3.243, 3.643, 1.071], [6.144, 7.962, 2.79], [1.473, 1.407, 6.358], [8.67, 6.749, 1.676], [7.299, 1.036, 7.674], [8.121, 5.9, 10.158], [3.125, 8.924, 7.56], [1.286, 6.615, 7.595], [9.88, 7.463, 8.222], [7.502, 3.031, 9.851], [5.433, 9.355, 5.511], [7.59, 9.417, 7.806], [8.394, 0.267, 4.779]]}}, "run_times": ["melt and quench on the learned potential PET-MAD-S 1.6, 6 runs (100 to 103 atoms): 3,117 to 4,830 s each on 4 vCPUs (AMD EPYC, Intel Xeon).", "r²SCAN+rVV10 relaxation in VASP, 6 runs (100 to 103 atoms): 241 to 648 s each on 16 vCPUs (AMD EPYC, Intel Xeon).", "r²SCAN response to a field in VASP, 4 runs (100 to 103 atoms): 569 to 1,687 s each on 16 vCPUs (AMD EPYC, Intel Xeon).", "r²SCAN response to a field in VASP (again, by damped steps, as the Born charges had missed their sum rule), 3 runs (100 to 103 atoms): 1,011 to 1,129 s each on 16 vCPUs (Intel Xeon).", "r²SCAN+rVV10 force constants in VASP, 4 runs (100 to 103 atoms): 409 to 739 s each on 16 vCPUs (AMD EPYC, Intel Xeon).", "r²SCAN+rVV10 elastic constants in VASP, 6 runs (100 to 103 atoms): 703 to 1,034 s each on 16 vCPUs (AMD EPYC, Intel Xeon).", "HSE06 levels in VASP, 4 runs (100 to 103 atoms): 112 to 147 s each on 16 vCPUs (AMD EPYC, Intel Xeon).", "r²SCAN optical spectrum in VASP, 4 runs (100 to 103 atoms): 348 to 717 s each on 16 vCPUs (AMD EPYC, Intel Xeon)."]}